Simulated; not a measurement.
{"formula": "Cs2SnO12H6", "space_group": "P-3", "property": "band gap under pressure", "method": {"name": "r²SCAN+rVV10, from cells of slightly less and more volume with the shape and atoms relaxed, at 0 K", "program": "dft", "known_error": "In our tests of r²SCAN on nine mostly stiff crystals without moments, the gap's dE/d ln V was on average 1.0 eV from the measured one and its dE/dP 7 meV per GPa, though a soft crystal's error per GPa can be many times that."}, "notes": ["The slopes leave out spin–orbit coupling, which can change them.", "The remaining notes are on the crystal's structure and ground state.", "The gap in r²SCAN+rVV10 is typically 20 to 30% too narrow, by our tests."], "caution": "Some of these results are doubtful; see the notes after them.", "structure": {"cell": {"a": 7.494, "c": 5.057}, "sites": [["Cs", "2d", "1/3", "2/3", 0.1147], ["Sn", "1a", 0, 0, 0], ["O", "6g", 0.0708, 0.26, 0.7722], ["O", "6g", 0.0775, 0.7158, 0.682], ["H", "6g", 0.0308, 0.7312, 0.5019]], "relaxed_in": "r²SCAN+rVV10", "starting_structure": "a measured one from the Crystallography Open Database"}, "values": {"gap_slope_with_pressure_meV_per_GPa": 19.8, "gap_slope_with_log_volume_eV": -0.56, "least_direct_gap_slope_with_log_volume_eV": -0.69, "hydrostatic_bulk_modulus_GPa": 28.4}, "ground_state": {"method": "r²SCAN+rVV10", "program": "dft", "energy_above_hull_meV_per_atom": 221, "band_gap_eV": 3.48, "band_gap_with_spin_orbit_eV": 3.48, "magnetic_order": "none"}, "notes_on_the_results": {"notes": ["With 2% less and more volume (steps of 0.02 in ln V), and the shape and atoms relaxed, the pressure changes by +0.61 and −0.53 GPa, which is a bulk modulus of 28.4 GPa. Each 1% of volume changes a by 0.43% and c by 0.14%.", "The r²SCAN+rVV10 gap changes by +12 meV when squeezed and by −10 meV when stretched, so dE/d ln V is −0.56 eV and dE/dP is 19.8 meV per GPa.", "The least direct gap changes by +15 meV when squeezed and by −13 meV when stretched, so its dE/d ln V is −0.69 eV and its dE/dP is 24.5 meV per GPa.", "A slope of under 1 eV in the volume is within the method's error, so even its sign is unsure."]}, "run_times": {"this_property": ["r²SCAN+rVV10 relaxation in a fixed cell, 5 runs (21 atoms, 162 k-points): from 9 s (1 step) to 19 s (7 steps) on 16 vCPUs, summing to 69 s.", "r²SCAN+rVV10 single point with band energies, 3 runs (21 atoms, 36 k-points): from 6 s (bands at 24 k-points) to 6 s (bands at 20 k-points) on 16 vCPUs, summing to 18 s.", "Together these used 23 vCPU-minutes."]}}